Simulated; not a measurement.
{"formula": "VO(AsO4)", "space_group": "Pnma", "property": "band gap", "method": {"name": "HSE06, without phonons or spin–orbit coupling, but for the values that name the coupling", "program": "dft", "known_error": "In our tests on 25 oxides of early transition metals to which it gave 2 to 4 eV, HSE06 missed the measured gap, mostly an edge of absorption, by 0.4 eV on average, and was usually too wide."}, "notes": ["Coordinates of k are in the reciprocal axes of the conventional cell."], "values": {"band_gap_eV": 3.58, "gap_type": "direct", "valence_top_at": "Γ", "conduction_bottom_at": "Γ", "least_direct_gap_eV": 3.58, "band_gap_with_spin_orbit_eV": 3.58}, "structure": {"cell": {"a": 7.816, "b": 6.336, "c": 7.323}, "sites": [["V", "4c", 0.1714, 0.25, 0.2366], ["As", "4c", 0.3806, 0.25, 0.6187], ["O", "4c", 0.0632, 0.25, 0.0027], ["O", "4c", 0.2018, 0.25, 0.4874], ["O", "4c", 0.3625, 0.25, 0.1695], ["O", "8d", 0.1204, 0.54, 0.2575]], "relaxed_in": "r²SCAN", "starting_structure": "a calculated one from the Materials Cloud three-dimensional crystals database, as copied in the data set Massive Atomic Diversity"}, "ground_state": {"method": "r²SCAN", "program": "dft", "energy_above_hull_meV_per_atom": 0, "band_gap_eV": 2.26, "magnetic_order": "none"}, "notes_on_the_results": {"notes": ["The valence bands are as high at a point near k = (0, 0, 0.42), to within 0.01 eV.", "Spin–orbit coupling doesn't change the gap in r²SCAN on this structure, and so is taken not to change HSE06's."]}, "run_times": {"this_property": ["HSE06 single point with band energies (28 atoms, 36 k-points, bands at 1 k-point): 2.4 min on 16 vCPUs (AMD EPYC).", "r²SCAN+SOC single point with band energies (28 atoms, 36 k-points, with a search for the band edges): 9.2 min on 16 vCPUs (AMD EPYC).", "Together these used 3.1 vCPU-hours.", "Of these, the runs added for a study of the band edges with spin–orbit coupling used 2.5 vCPU-hours."]}}